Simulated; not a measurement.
{"formula": "Sr3MgRu2O9", "space_group": "P-3m1", "property": "effective masses", "method": {"name": "r²SCAN without spin–orbit coupling or phonons, as the bare bands' conductivity masses, averaged over each edge's carriers at 300 K", "program": "The DFT code and BoltzTraP2 26.3.1", "known_error": "We have no test on magnets, whose masses depend strongly on the functional."}, "notes": ["A carrier's mass is the harmonic mean over directions.", "The distance to the next band is the least at one k-point, among the states within 0.1 eV of the edge.", "The moments are held in their order, which a real crystal may have lost at 300 K. Another order, even of nearly the same energy, can halve or double a heavy mass.", "The remaining notes are on the crystal's structure and ground state.", "r²SCAN can choose the wrong magnetic order, or give one to a crystal that really has none."], "caution": "Some of these results are doubtful; see the notes after them.", "values": {"electron_mass_mₑ": 2.5, "electron_masses_by_direction_mₑ": {"in the ab plane": 1.9, "along c": 5.2}, "electron_density_of_states_mass_mₑ": 6.1, "effective_density_of_conduction_states_at_300_K_per_cm3": 3.8e+20, "conduction_bottom_at": "M", "distance_to_the_next_conduction_band_of_its_spin_eV": 0.17, "hole_mass_mₑ": 3.0, "hole_masses_by_direction_mₑ": {"in the ab plane": 2.6, "along c": 4.3}, "hole_density_of_states_mass_mₑ": 11, "effective_density_of_valence_states_at_300_K_per_cm3": 9.2e+20, "valence_top_at": "L", "distance_to_the_next_valence_band_of_its_spin_eV": 0.03}, "structure": {"cell": {"a": 5.562, "c": 6.815}, "sites": [["Sr", "1a", 0, 0, 0], ["Sr", "2d", "1/3", "2/3", 0.3371], ["Mg", "1b", 0, 0, 0.5], ["Ru", "2d", "1/3", "2/3", 0.8288], ["O", "3e", 0.5, 0, 0], ["O", "6i", 0.1713, 0.8287, 0.6727]], "relaxed_in": "r²SCAN", "starting_structure": "a calculated one from the Alexandria database"}, "ground_state": {"method": "r²SCAN", "program": "dft", "energy_above_hull_meV_per_atom": 0, "magnetic_order": "antiferromagnetic"}, "notes_on_the_results": {"notes": ["The gap of these bands, 1.23 eV, is well under HSE06's, 2.57, so their edges may be other states than the real ones, or have other shapes.", "The remaining notes are on the crystal's structure and ground state.", "Without a U, the gap in r²SCAN of a compound with moments on an open d shell can be several times too narrow.", "The ground state leaves out spin–orbit coupling, which is strong on Ru, and can change or remove the moments, and with them the order and any gap."]}, "run_times": {"this_property": ["r²SCAN single point with band energies, 5 runs (15 atoms, 288 k-points, spin-polarised): from 15 s (bands at 38 k-points) to 52 s (bands at 320 k-points) on 16 vCPUs (AMD EPYC), summing to 3.2 min.", "BoltzTraP2, band interpolation and Boltzmann transport (15 atoms, 12 bands, 497 irreducible k-points): 12 s on 4 vCPUs (AMD EPYC).", "Together these used 53 vCPU-minutes."]}}